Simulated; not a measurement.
{"formula": "Ni3Sb4O6F6", "space_group": "I-43m", "property": "quasiparticle band gap", "method": {"name": "G₀W₀ from r²SCAN, without phonons or spin–orbit coupling, but for the values that name the coupling", "program": "VASP 6.6.1", "known_error": "In our tests on 16 magnetic insulators of 3d metals, G₀W₀ from r²SCAN missed the measured gap, mostly an optical one, by 0.35 eV on average and by 1.1 at worst, and was usually too narrow."}, "notes": ["The d orbitals of Ni are filled as in the ground state, but neither r²SCAN nor G₀W₀ has a U.", "Whether the gap is direct is judged in the zone of the magnetic cell, which is twice as large as the crystal's primitive cell and folds its bands.", "In our tests from r²SCAN on three crystals with straight Ni–O–Ni or Ni–F–Ni links, finding the basis's effect with parallel spins left the gap 0.2 to 0.35 eV too narrow.", "Excitations within a partly filled d shell can absorb light far below this gap.", "VASP gives the quasiparticle levels, in the ground state's magnetic order, and our own scripts extrapolate them in k-points and basis and interpolate them between k-points.", "The remaining notes are on the crystal's structure and ground state.", "r²SCAN+U can choose the wrong magnetic order, or give one to a crystal that really has none."], "caution": "Some of these results are doubtful; see the notes after them.", "structure": {"cell": {"a": 8.104}, "sites": [["Ni", "6b", 0, 0.5, 0.5], ["Sb", "8c", 0.1622, 0.1622, 0.1622], ["O", "12e", 0.251, 0, 0], ["F", "12d", 0.25, 0.5, 0]], "relaxed_in": "r²SCAN+U (U = 2.4 eV on Ni)", "starting_structure": "a measured one from the Crystallography Open Database"}, "values": {"band_gap_eV": 3.54, "gap_type": "direct, or nearly so", "least_direct_gap_eV": 3.54, "numerical_error_eV": 0.26, "band_gap_with_spin_orbit_eV": 3.51, "band_gap_in_r²SCAN_eV": 2.69, "quasiparticle_weight_at_valence_top": 0.69, "quasiparticle_weight_at_conduction_bottom": 0.82}, "ground_state": {"method": "r²SCAN+U", "program": "our DFT code", "energy_above_hull_meV_per_atom": 0, "band_gap_eV": 3.54, "band_gap_with_spin_orbit_eV": 3.5, "magnetic_order": "antiferromagnetic"}, "notes_on_the_results": {"notes": ["Other k-points, in another valley or along a flat band, lie so near an edge in energy that whether the gap is direct is too close to tell.", "By their charge within the atoms' spheres, the states at the top are 81% Ni d, and those at the bottom 20% Sb p. At the bottom, most of the charge lies between the spheres. An empty d level lies within the error of the bottom, so which kind of state is lowest is too close to tell. In these runs r²SCAN's own gap is 2.69 eV. The electrons' permittivity ε∞, in the RPA on r²SCAN's orbitals, is 3.5 on the finest mesh. The quasiparticles' weights Z are 0.69 at the top and 0.82 at the bottom.", "Convergence: meshes of 1, 8 and 27 k-points, with the screening and the empty bands cut off at 100 eV, put the two edge states 3.53 eV apart. Extrapolating the mesh changes that by −0.10 eV, and extrapolating the basis by +0.12 eV. These steps are numerical, and only their sum is G₀W₀'s gap. The basis's effect was found on a coarse mesh, in the chemical cell with parallel spins, with cutoffs of up to 320 eV, and carried to these states by a fit on their orbitals. The gap's numerical error is about ±0.26 eV, mostly from the basis.", "With spin–orbit coupling and the spins along c, the gap is 3.51 eV. The shifts are those of like states in self-consistent r²SCAN+U, at the edges' k-points and others near them in energy. That run has a U of 4 eV, starts from the collinear filling of the d orbitals, and tries no other."]}, "run_times": {"this_property": ["Our DFT code, r²SCAN+U single point with band energies (38 atoms, 5×5×5 k-mesh, bands at 3 k-points, spin-polarised): 28 s on 16 vCPUs (AMD EPYC)."]}}